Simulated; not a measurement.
{"step": "SiH(CH3)3* → Si(CH3)3* + H*", "covered_by": "F*, 12 in the cell, or 11.6 a nm²", "face": "Ir(111)", "about": "Part of a network of reactions for the thermal atomic layer deposition of Ir on itself. The slab was cut from the crystal at rev-vdW-DF2's lattice (a = 3.859 Å), and is 11.1 Å thick, with its lowest 67% of atoms held. In rev-vdW-DF2's tests of this slab with Cl, CO and an adatom, a finer k-mesh than the energies' moved an energy of adsorption by up to 0.02 eV (1.0%), a wider cell (where the site was the same) by 0.05 eV (2.3%), and more held layers by 0.06 eV (2.9%), where the percentages are of those energies' mean size.", "method": "Plane-wave PAW DFT in our DFT code. rev-vdW-DF2 made the structures and vibrations, from starts that learned potentials proposed, and r²SCAN+rVV10, optB88-vdW and RPBE are single points on those structures. optB88-vdW is close kin to rev-vdW-DF2, so their agreement shows little. RPBE has no dispersion, so it binds large fragments too weakly, to the slab and to each other. A star marks what is adsorbed. Energies are electronic, with no zero-point energy unless they say so. PET-MAD ran with D3 dispersion. The slab is Ir96, with its lowest 64 atoms held, in a cell of 1.03 nm² by 30 Å, with a dipole correction. Its k-mesh is 2×2 shifted for structures and 3×3 shifted for energies, which are extrapolated from a Gaussian smearing of 0.2 eV. Each energy had a search for lower electronic states. rev-vdW-DF2's also tested for a magnet, and the other methods have spin only where it found one. In a bond or a structure the slab's atoms are marked (s) and the layer's (l), and z is from the slab's highest atom under the layer alone. Atoms count as bonded within 1.22 times the sum of their covalent radii plus 0.1 Å, and hollows of different stacking aren't told apart. Wavenumbers are with the slab held still, so by the reduced mass the stretch of a bond to one of its atoms is too low, by up to about half where that atom is much the lighter. The layer is held still too, so the stretch of a heavy atom's bond to one of its light atoms can be several times too low. The layer's copies are spectators, and whatever the equation names is added to them. Every structure has that same count, which stay whole on the slab but are arranged anew, and its energy is taken against the layer alone, as its own search arranged it, which needn't be the lowest way. What is added can squeeze the spectators into the rest of a small cell, which can cost more than on a wide face at this coverage. Only a metal atom that is added, bare or in a complex, may bond to spectators, and not if one of its ligands is their like. Any other bond to one counts as another species, and so as another step. Whether such a layer would form, or last at a process's temperature, isn't tested here. Each reactant and product is at its lowest found, in a cell of its own with the whole layer. But SiH(CH3)3* was sought by landing the free molecule, so a lower form may lie behind a barrier. A path may pass through such a form, and the values still count from the given one.", "the_layer_alone_in_rev-vdW-DF2": {"copies_by_their_bonds": {"F to 1 Ir": 12}}, "search": "The learned potential PET-MAD began 18 scans and 40 guesses with the bonds half made, tried tops in 80 further arrangements of the spectators, and refined the lowest. DFT tried 3 of its lowest paths, and a lower one may exist. Moves between sites, of the spectators too, are taken to be faster than the step.", "known_errors": ["Against 15 barriers of small molecules on Ru, Rh, Ir and NiAl, derived from measurements (three are those of functionals that match molecular beams, one of them RPBE), the mean absolute error was 0.41 eV (46% of the mean size) in rev-vdW-DF2, 0.50 (55%) in r²SCAN+rVV10, 0.35 (39%) in optB88-vdW and 0.16 (18%) in RPBE. On average rev-vdW-DF2 put the 7 from the gas 0.56 eV (77%) too low, the 5 splittings on the surface 0.29 eV (31%) too low and the 3 recombinations 0.28 eV (22%) too high. In rev-vdW-DF2, 29 differences between them of over 0.2 eV (0.87 on average) were 58% off, and 86% had the right sign. So rev-vdW-DF2 missed our pass mark (0.2 eV and 25%, with differences under 50% off and 85% right in sign). RPBE met it. Trends between faces are barely tested. No measured case had a halogen, a precursor or a large ligand, or was on Mo or a silicide.", "That check is of clean faces. Among spectators only two values were checked, water's binding among O on Ru and CO's barrier to burning among O on Rh (with 0.44 of a layer, against the measured 0.5), and the mean absolute error was 0.18 eV (20% of the mean size) in rev-vdW-DF2, 0.33 (37%) in r²SCAN+rVV10, 0.18 (21%) in optB88-vdW and 0.27 (30%) in RPBE. These are too few for a pass.", "A lower arrangement may exist. A fragment that is no step's reactant has seldom had such a start.", "Of 161 random states and tops on covered faces, a search twice as long from another seed found one lower by over 0.1 eV for 29 (18%), by 1.12 eV at most, and only a higher one for 25. It found one for 1 of the 2 that had none.", "In 14 random cases with no spin in the narrower cells, VASP's r²SCAN+rVV10 gave the saddles' heights over their two ends within 0.008 eV of this program's on average (1.0% of their mean size), and 0.04 eV at worst."], "outcome": "The top is a saddle that was converged on DFT's forces, with a negative curvature along its mode. DFT relaxations from its two sides gave the structures before and after it. Those could stop at 0.05 eV/Å, so either may be a shelf and no true minimum.", "top_above_the_reactants_eV": {"covered": {"rev-vdW-DF2": 0.13}}, "top_above_the_free_molecule_eV": {"covered": {"rev-vdW-DF2": -2.15, "r²SCAN+rVV10": -2.78, "optB88-vdW": -2.02, "RPBE": 0.02, "range": "2.80 eV, 161% of their mean size (0.76 eV without RPBE)", "signs": "too near zero to tell"}}, "rates": {"about": "By transition-state theory, at kT/h over the highest in free energy of the top and the two sides, with no tunnelling, diffusion or count of equivalent paths. Where two fragments meet, a constant is per site, and is to be multiplied by both coverages. The adsorbate's atoms vibrate harmonically on a rigid slab, with imaginary modes and those under 50 cm⁻¹ raised to that, which understates the entropy of what is loosely bound. They leave out the layer's own vibrations and the entropy of its arrangements. The products apart have no energy here, so no rise to them is counted.", "°C": [200, 300, 400], "forward": {"rev-vdW-DF2_zero_point_change_to_the_top_eV": -0.08, "rev-vdW-DF2_prefactor_over_the_top_at_300_°C_per_s": "1.5e+11", "log10_rate_constant_per_s": {"rev-vdW-DF2": [10.7, 10.7, 10.8], "r²SCAN+rVV10": [13.0, 13.1, 12.9], "optB88-vdW": [7.7, 8.3, 8.7], "RPBE": [2.1, 3.7, 4.8], "range": [10.9, 9.4, 8.1], "range_without_RPBE": [5.3, 4.8, 4.2]}}, "from_the_gas": {"about": "Of an ideal gas that is trapped at every collision, and then either leaves or takes this step, on 15 sites a nm². It assumes a free way to where the path begins, which may be a ready hole in the layer, so the real chance may be orders of magnitude lower.", "collisions_per_site_and_s_at_10_Pa": [9400.0, 8500.0, 7900.0], "log10_chance_per_collision_if_the_way_in_is_free": {"rev-vdW-DF2": [0.0, 0.0, 0.0], "r²SCAN+rVV10": [0.0, 0.0, 0.0], "optB88-vdW": [0.0, 0.0, 0.0], "RPBE": [-5.3, -5.3, -5.2], "range": [5.3, 5.3, 5.2], "range_without_RPBE": [0.0, 0.0, 0.0]}}}, "in_rev-vdW-DF2": {"apart": {"SiH(CH3)3*": "H to 1 Ir", "H*": "H to 1 Ir"}, "along_the_path": {"before": {"parting_Si5–H6_Å": 1.9, "bonded": "H to 1 Ir (×2); Si to 2 Ir; C to 1 Ir"}, "top": {"eV_against_the_top_on_the_structures_mesh": 0.0, "parting_Si5–H6_Å": 2.17, "bonded": "C to 1 Ir (×2); H to 1 Ir (×2); Si to 3 Ir"}, "after": {"eV_against_the_top_on_the_structures_mesh": 0.0, "parting_Si5–H6_Å": 2.22, "bonded": "C to 1 Ir (×2); H to 1 Ir; Si to 3 Ir; H to 2 Ir"}}, "at_the_top": {"bonds_to_the_slab_Å": {"C1–Ir(s)": [2.5], "H3–Ir(s)": [1.97], "Si5–Ir(s)": [2.43, 2.86, 3.0], "H6–Ir(s)": [1.66], "C11–Ir(s)": [2.4]}, "own_bonds_Å": {"C1–H3": 1.14, "C1–Si5": 1.89, "Si5–C7": 1.86, "Si5–C11": 1.89}, "bader_charge_e": 1.08, "bader_charges_e": {"C1": -0.77, "Si5": 2.55, "C7": -0.74, "C11": -0.82}, "work_function_eV": {"the_layer_alone": 8.29, "with_it": 6.7}, "wavenumbers_cm-1": "207i 100 120 164 186 192 207 238 268 285 310 337 355 463 578 643 670 693 708 710 756 782 807 1219 1225 1231 1251 1277 1301 1347 1375 1399 1740 2512 2644 2929 2941 2948 3030 3040 3057 3067", "to_the_nearest_spectators_Å": ["H13–F(l) 1.87", "H3–F(l) 2.03", "H6–F(l) 2.17"], "structure_Å": "C1 0.00 0.00 2.50; H2 0.75 0.14 3.30; H3 0.45 0.82 1.85; H4 -0.97 0.42 2.79; Si5 -0.08 -1.87 2.27; H6 -1.90 -1.41 1.19; C7 -1.07 -2.58 3.69; H8 -0.58 -2.25 4.62; H9 -1.08 -3.67 3.65; H10 -2.10 -2.21 3.66; C11 1.72 -2.41 2.46; H12 2.14 -1.60 3.08; H13 2.64 -2.55 1.83; H14 1.67 -3.40 2.93; Ir(s) 0.30 0.08 0.03; Ir(s) 1.68 -2.29 0.06; Ir(s) -1.03 -2.27 0.07; F(l) 4.49 -2.30 1.89; F(l) 1.68 2.44 1.90; F(l) -3.76 -2.27 1.90"}}, "notes": ["The clean face's top is no saddle.", "The two faces' tops are bound in unlike ways, so their difference includes a change of path.", "Where a top lies below the reactants or the products, the barrier is only the rise to the higher of those."], "doubts": ["The barrier to getting through the layer from the gas has no estimate here, and may be what limits this step.", "Some of these results are doubtful; see the notes after them."], "notes_on_the_results": {"doubts": ["In rev-vdW-DF2 1 of 5 starts of SiH(CH3)3* didn't stay as they were. The lowest of those became Si(CH3)3* + H*, 0.10 eV below the given state, which may be short-lived."]}, "run_times": ["a search for a fragment's layers with the learned potential PET-MAD (118 atoms): 2,085 s on 16 vCPUs (AMD EPYC).", "anneals by molecular dynamics, and relaxations with a learned potential, and not DFT (108 atoms): 127 s on one shared H100.", "relaxations with a learned potential, and not DFT (108 atoms): 1 s on one shared H100.", "rev-vdW-DF2 relaxation of a slab in our DFT code, 4 runs (108 atoms): 71 to 156 s each on 16 vCPUs (AMD EPYC).", "rev-vdW-DF2 single point on a slab in our DFT code, with a search for lower electronic states, 4 runs (108 to 122 atoms): 86 to 1,017 s each on 16 vCPUs (AMD EPYC, Intel Xeon).", "a search for a fragment's poses with the learned potential PET-MAD (110 atoms): 873 s on 16 vCPUs (AMD EPYC).", "a search for a step's saddles with the learned potential PET-MAD, 2 runs (110 to 122 atoms): 2,749 to 4,601 s each on 16 vCPUs (AMD EPYC).", "a search for a fragment's poses among spectators with the learned potential PET-MAD (122 atoms): 447 s on 16 vCPUs (Intel Xeon).", "rev-vdW-DF2 search for a saddle and its ends in our DFT code, with the learned potential PET-MAD choosing the steps (122 atoms): 3,429 s on 16 vCPUs (Intel Xeon).", "r²SCAN+rVV10 single point on a slab in our DFT code, with a search for lower electronic states, 2 runs (108 to 122 atoms): 534 to 613 s each on 16 vCPUs (Intel Xeon).", "optB88-vdW single point on a slab in our DFT code, with a search for lower electronic states, 2 runs (108 to 122 atoms): 103 to 176 s each on 16 vCPUs (AMD EPYC).", "RPBE single point on a slab in our DFT code, with a search for lower electronic states, 2 runs (108 to 122 atoms): 83 to 128 s each on 16 vCPUs (AMD EPYC, Intel Xeon).", "rev-vdW-DF2 force constants of an adsorbate by finite differences in our DFT code, 3 runs (122 atoms): 959 to 1,823 s each on 16 vCPUs (AMD EPYC, Intel Xeon)."]}